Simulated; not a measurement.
{"formula": "Au4In2Bi3", "space_group": "C2/m", "property": "plasma frequency and Fermi velocity", "method": {"name": "r²SCAN+rVV10", "program": "The DFT code and BoltzTraP2 26.3.1", "known_error": "In our tests on 28 metals, its plasma frequencies missed the measured ones by 13% in the median and were mostly too high, most of all in the magnets Fe and FeSn, at 1.7 and 2.6 times the measured."}, "notes": ["BoltzTraP2 interpolated the bands from 2018 irreducible k-points. The sums over the Fermi surface are at 300 K, without spin–orbit coupling. The plasma frequency is Drude's, unscreened. All electrons are taken to have one mean free path λ, which isn't calculated. Correlations that make electrons heavier are left out."], "structure": {"cell": {"a": 11.798, "b": 4.211, "c": 9.455, "beta": 109.85}, "sites": [["Au", "4i", 0.1156, 0, 0.6074], ["Au", "4i", 0.316, 0, 0.8744], ["In", "4i", 0.3533, 0, 0.1778], ["Bi", "2a", 0, 0, 0], ["Bi", "4i", 0.3798, 0, 0.6003]], "relaxed_in": "r²SCAN+rVV10", "starting_structure": "a calculated one from the Alexandria database"}, "values": {"plasma_frequency_eV": 5.45, "rms_fermi_velocity_1e5_m_per_s": 8.19, "resistivity_times_mean_free_path_1e-16_ohm_m2": 14.2, "lowest_plasma_frequency_eV": 4.33, "highest_plasma_frequency_eV": 5.95, "resistivity_times_mean_free_path_along_best_axis_1e-16_ohm_m2": 12.2, "resistivity_times_mean_free_path_along_worst_axis_1e-16_ohm_m2": 20.5}, "ground_state": {"method": "r²SCAN+rVV10", "program": "dft", "energy_above_hull_meV_per_atom": 101, "magnetic_order": "none"}, "notes_on_the_results": {"notes": ["The plasma frequency is 5.95 eV at 6° from a, 5.90 along b and 4.33 at 6° from the normal to the ab plane, with a root mean square of 5.45. On their own k-mesh, these sums have 0.42 states per eV and atom at the Fermi level.", "The resistivity times λ is 12.2 × 10⁻¹⁶ Ω m² at 7° from a, 12.6 along b and 20.5 at 7° from the normal to the ab plane, with a harmonic mean of 14.2."]}, "run_times": {"this_property": ["r²SCAN+rVV10 single point with band energies, 8 runs (9 atoms, 240 k-points): from 8 s (bands at 111 k-points) to 53 s (bands at 262 k-points) on 16 vCPUs, summing to 4.0 min.", "BoltzTraP2, band interpolation and Boltzmann transport, 4 runs (9 atoms, 6 bands): from 12 s (111 irreducible k-points) to 26 s (2,018 irreducible k-points) on 4 vCPUs (AMD EPYC), summing to 69 s.", "Together these used 68 vCPU-minutes."]}}